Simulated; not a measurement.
{"formula": "Rh2MnSn", "space_group": "I4/mmm", "property": "relaxed structure and ground state", "method": {"name": "rVV10", "program": "VASP 6.6.1", "in_general": "The crystal is relaxed with density functional theory in VASP, a plane-wave PAW code, using rVV10, a nonlocal van der Waals functional, with spin. DFT starts from a learned potential's guess (PET-MAD or PET-OMat) where that lies near the starting structure, and from the starting structure too where the guess goes far. A few collinear magnetic orders are tried wherever a moment survives, and the relaxation keeps the starting symmetry unless such an order lowers it. All this is at 0 K, for perfectly ordered crystals, without zero-point energy, spin–orbit coupling or a Hubbard U. VASP gives the energies, forces and stresses, and our own optimiser moves the atoms and the cell, with the stress corrected for the finite cutoff.", "caveats": ["This functional's exchange is a GGA's, which makes a magnetic insulator's gap far too narrow, or closes it. In our test rev-vdW-DF2 gave NiCl₂ 1.0 eV, where HSE06 gave 4.2."]}, "notes": ["This functional's exchange is a GGA's, which makes a magnetic insulator's gap far too narrow, or closes it. In our test rev-vdW-DF2 gave NiCl₂ 1.0 eV, where HSE06 gave 4.2."], "values": {"volume_Å3_per_atom": 15.8, "density_g_per_cm3": 9.97, "formation_energy_eV_per_atom": -0.353, "band_gap_eV": 0.0, "magnetic_order": "antiferromagnetic", "net_spin_moment_μB_per_formula_unit": 0.0, "largest_atomic_spin_moment_μB": 3.7}, "structure": {"cell": {"a": 4.252, "c": 6.991}, "sites": [["Rh", "4d", 0, 0.5, 0.25], ["Mn", "2a", 0, 0, 0], ["Sn", "2b", 0, 0, 0.5]], "relaxed_in": "rVV10", "starting_structure": "a measured one from the Crystallography Open Database", "before_relaxation": {"space_group": "Fm-3m", "cell": {"a": 6.242}, "sites": [["Rh", "8c", 0.25, 0.25, 0.25], ["Mn", "4a", 0, 0, 0], ["Sn", "4b", 0.5, 0.5, 0.5]]}}, "measured": ["The calculation began from the structure of COD 1539535 (Suits, Solid State Communications 18, 423, 1976)."], "notes_on_the_results": {"notes": ["Relaxed Rh₂MnSn: space group I4/mmm, 4 atoms in the primitive cell, 15.80 Å³ per atom, 9.97 g/cm³", "The crystal began in space group Fm-3m with 4 atoms in the primitive cell, and lost some of that symmetry.", "Neighbours: Rh has 4 Mn at 2.75 Å, 4 Sn at 2.75 Å and 4 Rh at 3.01 Å [cuboctahedron]. Mn has 8 Rh at 2.75 Å and 4 Sn at 3.01 Å [cuboctahedron]. Sn has 8 Rh at 2.75 Å and 4 Mn at 3.01 Å [cuboctahedron].", "Formation energy: −0.353 eV per atom, from fcc Rh (space group Fm-3m), antiferromagnetic γ-Mn (space group I4/mmm, not its usual form) and grey Sn (space group Fd-3m).", "Magnetism: antiferromagnetic, with no net moment. Spins are parallel out to 4.25 Å, and opposed in all of the Mn–Mn pairs at 4.61 Å and in none at 6.01 Å. The spins form alternating (001) layers, 3.5 Å apart. In the usual cubic axes of the undistorted crystal, they are (100) layers. The moments within atomic spheres, whose radii are about 0.4 of each atom's shortest bond and so grow with it, are Mn ±3.70, Sn ±0.03 μB.", "This is the lowest state found from six collinear starts. On the structure relaxed from parallel spins, rougher runs with fewer k-points give the states these energies in meV per Mn, by the share of Mn–Mn pairs that are opposed: parallel, 0; 1/4 at 4.48 Å and half at 6.34 Å, +48; 2/3 at 4.48 Å and 1/3 at 6.34 Å, +67; this order (2/3 at 4.48 Å and none at 6.34 Å), +67. With each relaxed and with the full k-points, this state lies 34 meV per Mn below parallel spins. The list leaves out further states, from +74 up.", "This order ends lower than in the list, after a relaxation that strains the crystal by up to 9.8%.", "Band gap (rVV10): none, so it is a metal. Its electrons could fill whole bands, but these overlap the next by at least 1.13 eV. The density of states at the Fermi level, averaged over about 0.1 eV, is 0.23 per eV per atom."]}, "run_times": {"this_calculation": ["VASP, rVV10 single point, 12 runs (spin-polarised): from 26 s (4 atoms, 4×4×4 k-mesh, light settings) to 5.4 min (8 atoms, 384 k-points) on 16 vCPUs, summing to 22 min.", "VASP, rVV10 single point, 2 runs (16 atoms, 128 k-points, spin-polarised, light settings): 1.9 to 5.5 min each on 32 vCPUs (AMD EPYC).", "The learned potential PET-OMat, finite-difference Hessian to precondition DFT's relaxation, 7 runs: from 11 s (4 atoms) to 14 s (8 atoms) on 4 vCPUs (AMD EPYC), summing to 84 s.", "VASP, rVV10 relaxation, 7 runs (spin-polarised): from 2.2 min (4 atoms, 7×7×7 k-mesh, 3 steps) to 10 min (8 atoms, 150 k-points, 7 steps) on 16 vCPUs (AMD EPYC), summing to 43 min.", "VASP, rVV10 single point with band energies (8 atoms, 384 k-points, bands at 108 k-points, spin-polarised): 6.7 min on 16 vCPUs (AMD EPYC).", "Together these used 23 vCPU-hours."]}}